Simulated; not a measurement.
{"title": "Diffusion of Al through MoP, by Mo vacancies", "series": ["Al in conducting borides, oxides and phosphides, on a metal's site", "Guests in MoP, on the Mo site"], "method": "Plane-wave PAW DFT in our DFT code, in a neutral periodic cell of the ideal crystal, of fixed size, at 0 K, with no zero-point energy or spin–orbit coupling. The learned potential PET-OMat-S 1.0 proposed starting structures, and gives none of the values. r²SCAN relaxed them with quicker settings: a 2×2×2 k-mesh, a smearing of 0.2 eV, coarser grids, larger cores for a host's late metals, and plane waves that fade out around 390 eV. r²SCAN's energies are single points at those structures, on a 5×5×5 mesh (interpolated from a coarser one) with that cutoff at 450 eV and a search for lower electronic and magnetic states, and are extrapolated from a smearing of 0.1 eV to none. PBEsol, RPBE and optB86b-vdW gave single points on the coarse mesh, with spin only where r²SCAN has moments and with those structures stretched to each one's own lattice, and take r²SCAN's correction for the mesh. ", "search": "The potential found 8 forms and tried 45 paths between them. r²SCAN then made 9 relaxations, screened the saddles that could matter by single points, and made 6 climbing-image elastic bands, from bent starts. No saddle's vibrations were calculated. The search allows one vacancy, within 5.8 Å of the guest, and at most one host atom on a wrong site, so it leaves out clusters of vacancies. This is diffusion through the perfect lattice, while in a real film grain boundaries are often much faster.", "definitions": "The migration barrier is the highest saddle of the lowest path found on which the guest can travel without end, over the defect's lowest form. The pair has to travel as a whole, so the vacancy must also get round the guest, or leave it and come back. A binding energy is positive where the two attract. The activation energies are the highest saddle over the lone guest on its site, with and without the cost of making the vacancy, and hold at low temperature while few guests are paired. But where a vacancy costs less than the binding energy, most guests on these sites are paired in equilibrium, so the one with equilibrium vacancies counts from the pair, and equals the migration barrier. Clusters aren't allowed for. A guest that prefers another sort of site has to pay that difference too. A removed host atom goes to a reservoir at either of two limits. Each is where the host meets that pure element (body-centred cubic Mo; black P) or, if that comes first, where the other element's vacancies cost nothing. Each method has its own limits, which are named as in r²SCAN. These are outer bounds, which ignore antisites, the host's other compounds and any that the guest would form. A relaxation volume is by how much the defect would swell the crystal at a fixed shape (which the bulk modulus also assumes), and directions are on the conventional cell's three axes.", "known_errors": "Against measurements, the main method's activation energies with equilibrium vacancies, taken at a pure element's chemical potential or midway between the two and not at these records' narrower limits, were 51% off on average (2.25 eV, and at worst 101% too high, for Mo in MoSi₂) for 10 cases in TiC, ZrC, NbC, NiAl, MoSi₂, TiSi₂, CoSi₂ and TiN, and 9 were too high. That misses our mark for the values. The other functionals erred alike. The cell's size and the search's limits explain a part. The rest, which wasn't tested, is probably that real samples are off stoichiometry, and diffuse by clusters of defects or along boundaries. So diffusion in a real film may be many decades faster. The barrier wasn't checked apart from the other terms. In tests, a final mesh 1.6 times as dense moved 9 barriers by 0.01 eV on average (0.4% of their size, and 0.03 eV at most), and 21 vacancies' formation energies by 0.03 eV on average (1.4% of their size, and 0.13 eV at most). Cells of twice the size moved 14 barriers by 0.09 eV on average (3.0% of their size, and 0.39 eV at most), and 12 vacancies' formation energies by 0.07 eV on average (2.3% of their size, and 0.29 eV at most). VASP in our DFT code's place moved 7 barriers by 0.01 eV on average (0.3% of their size, and 0.02 eV at most), and 4 vacancies' formation energies by 0.01 eV on average (0.3% of their size, and 0.02 eV at most). The search can miss a lower path or form. Of 53 routes that a test searched again, twice as hard and with other potentials, 4 ended with a saddle or a resting form over 0.1 eV lower, and 2 with one that much higher, by up to 23% of the barrier. Binding energies are less sure in proportion. The denser mesh moved 7 of them by 0.03 eV on average (9% of their size, and 0.06 eV at most), and the larger cells moved 10 by 0.04 eV (10%, and 0.14 eV at most).", "doubts": ["Some of these results are doubtful; see the notes after them."], "host": {"name": "MoP", "structure": "WC type", "space_group": "P-6m2 (187)", "r²SCAN lattice constants, Å": [3.236, 3.236, 3.181], "r²SCAN bulk modulus, GPa": 233, "supercell": "128 sites, at least 12.73 Å from their images", "formation energy, eV per atom": {"r²SCAN": -0.71, "PBEsol": -0.76, "RPBE": -0.63, "optB86b-vdW": -0.69}, "r²SCAN mean Bader charges, e": {"Mo": 0.81, "P": -0.81}, "r²SCAN chemical potentials, in eV from the pure elements'": {"Mo-rich": {"Mo": 0.0, "P": -1.41}, "P-rich": {"Mo": -1.41, "P": 0.0}}}, "values": {"migration barrier, eV": {"r²SCAN": 3.88, "PBEsol": 4.03, "RPBE": 3.71, "optB86b-vdW": 3.86}, "vacancy's formation energy, eV": {"against pure Mo": {"r²SCAN": 2.31, "PBEsol": 2.41, "RPBE": 2.08, "optB86b-vdW": 2.24}, "Mo-rich": {"r²SCAN": 2.31, "PBEsol": 2.41, "RPBE": 2.08, "optB86b-vdW": 2.24}, "P-rich": {"r²SCAN": 0.9, "PBEsol": 0.88, "RPBE": 0.82, "optB86b-vdW": 0.87}}, "activation energy with equilibrium vacancies, eV": {"Mo-rich": {"r²SCAN": 5.96, "PBEsol": 6.22, "RPBE": 5.56, "optB86b-vdW": 5.87}, "P-rich": {"r²SCAN": 4.54, "PBEsol": 4.7, "RPBE": 4.3, "optB86b-vdW": 4.5}}, "binding energy of the lowest pair, eV": {"r²SCAN": 0.23, "PBEsol": 0.22, "RPBE": 0.23, "optB86b-vdW": 0.23}, "activation energy at a fixed concentration of vacancies, eV": {"r²SCAN": 3.65, "PBEsol": 3.81, "RPBE": 3.48, "optB86b-vdW": 3.63}, "r²SCAN binding energy of a pair 5.6 Å apart, partly with the quicker settings, eV": 0.07, "the path's highest hop that moves the guest": {"in which": "the guest moves 3.14 Å", "its top over the lowest pair, eV": {"r²SCAN": 0.55, "PBEsol": 0.67, "RPBE": 0.53, "optB86b-vdW": 0.54}}, "directions": "That barrier is for travel within the (0 0 1) plane or any equivalent. A vacancy that goes further than 5.8 Å from the guest wasn't tried, and might open more directions at that barrier.", "migration barrier in all three dimensions (an upper bound), eV": {"r²SCAN": 5.51, "PBEsol": 5.8, "RPBE": 5.22, "optB86b-vdW": 5.55}, "agreement": "r²SCAN, PBEsol, RPBE and optB86b-vdW put the migration barrier from 3.71 to 4.03 eV, a spread of 8% of r²SCAN's value."}, "rates": {"about": "Each is log₁₀ of a rate in s⁻¹, as ν exp(−E/kT) with that functional's energy. ν is 4.3 THz, the frequency in a sine-shaped well of the limiting hop's r²SCAN height, length and mass. That leaves out the entropy and the number of equivalent hops, which can add two or more decades, and an error of 0.1 eV is 0.75 decades at 400 °C.", "one pair's passages over the highest saddle": {"100 °C": {"r²SCAN": -39.8, "PBEsol": -41.8, "RPBE": -37.5, "optB86b-vdW": -39.5}, "400 °C": {"r²SCAN": -16.4, "PBEsol": -17.6, "RPBE": -15.1, "optB86b-vdW": -16.3}, "800 °C": {"r²SCAN": -5.6, "PBEsol": -6.3, "RPBE": -4.8, "optB86b-vdW": -5.5}}}, "the lowest form, in r²SCAN": {"form": "The guest is on a site of Mo, 0.1 Å from its centre. Empty site: Mo (3.2 Å from the guest).", "guest's nearest atoms' distances, Å": {"P": [2.5, 2.5, 2.5, 2.51, 2.53, 2.54], "Mo": [3.13, 3.17, 3.18, 3.18]}, "guest's Bader charge, e": 2.12, "guest's Bader volume, Å³": 5.8, "guest's moment, μB": 0.0, "relaxation volume, Å³": 0.5, "atoms around the guest (x y z from it, Å)": "P -1.69 -0.85 1.63; P -1.69 -0.85 -1.63; P 1.64 -0.88 1.67; P 1.64 -0.88 -1.67; P -0.03 1.96 1.61; P -0.03 1.96 -1.61; Mo 1.57 -2.71 0.00; Mo -1.66 -2.70 0.00; Mo -0.05 0.07 3.18; Mo -0.05 0.07 -3.18; Mo 1.58 2.90 0.00; Mo -3.30 0.10 0.00; Mo -1.67 2.89 0.00"}, "the highest saddle, in r²SCAN": {"on a hop in which": "an atom of Mo moves 3.23 Å", "that atom's nearest atoms' distances, Å": {"P": [2.24, 2.35, 2.45, 2.66, 2.87], "Mo": [2.66]}, "guest's nearest atoms' distances, Å": {"P": [2.48, 2.49, 2.52, 2.52, 2.53, 2.54], "Mo": [3.08, 3.17]}, "guest's Bader charge, e": 2.11, "guest's Bader volume, Å³": 6.0, "guest's moment, μB": 0.0, "relaxation volume, Å³": 7.5, "atoms around the guest (x y z from it, Å)": "P -0.02 1.90 -1.59; P -1.67 -0.94 -1.59; P -0.04 1.91 1.65; P -1.67 -0.92 1.65; P 1.57 -0.92 -1.75; P 1.48 -0.78 1.91; Mo 2.42 -1.90 0.21; Mo -0.07 0.03 -3.17; Mo -1.65 -2.78 0.03; Mo 1.58 2.82 0.03; Mo -1.67 2.82 0.03; Mo -0.15 0.08 3.28; Mo -3.29 0.02 0.03"}, "path": {"about": "Energies here are r²SCAN's with the quicker settings, over form A, which is the lowest with the final ones. These hops can be repeated without end, and each round advances the guest by 2.8 Å along [1 -1 0] on average.", "forms": {"A": {"energy, eV": 0.0, "form": "The guest is on a site of Mo, 0.1 Å from its centre. Empty site: Mo (3.2 Å from the guest)."}, "B": {"energy, eV": 3.31, "form": "The guest is on a site of Mo, 0.37 Å from its centre. Empty or shared sites: Mo (3.6 Å from the guest), Mo (3.6 Å from the guest). An atom of Mo (2.5 Å from the guest) lies off the sites, 2.27 Å from an atom of P."}}, "hops": [{"from": "A", "to": "B", "in which": "an atom of Mo moves 1.82 Å", "top, eV": 3.54}, {"from": "B", "to": "A", "in which": "an atom of Mo moves 1.82 Å", "top, eV": 3.54}, {"from": "A", "to": "A", "in which": "an atom of Mo moves 3.23 Å", "top, eV": 3.89}, {"from": "A", "to": "A", "in which": "the guest moves 3.14 Å", "top, eV": 0.56}]}, "notes_on_the_results": {"doubts": ["The final run for the highest saddle fell 0.13 eV into another electronic or magnetic state, and the atoms weren't relaxed again.", "With the final settings the highest saddle has forces of up to 1.00 eV/Å, so its energy may be a little high.", "The final run for another saddle fell 0.12 eV into another electronic or magnetic state, and the atoms weren't relaxed again."]}, "run_times": ["r²SCAN relaxation of the perfect supercell, in our DFT code (128 atoms): 72 s on 16 vCPUs (AMD EPYC).", "r²SCAN single points at the full cutoff, on the fine mesh with a search for lower electronic states, and on the coarse mesh, in our DFT code (128 atoms): 1,116 s on 16 vCPUs (Intel Xeon).", "single points in PBEsol, RPBE, optB86b-vdW, in our DFT code, 4 runs (127 to 128 atoms): 131 to 5,479 s each on 8 vCPUs (AMD EPYC).", "relaxations of a reference crystal or molecule in each functional, in our DFT code, 8 runs (1 to 8 atoms): 5 to 62 s each on 8 vCPUs (AMD EPYC).", "a search for forms and paths with the learned potential PET-OMat-S 1.0, which only proposes structures (127 atoms): 627 s on 8 vCPUs (AMD EPYC).", "a stretch of the search for the lowest path, which is many r²SCAN relaxations and elastic bands, in our DFT code, 3 runs (127 atoms): 52 to 3,152 s each on 16 vCPUs (AMD EPYC).", "r²SCAN single points at the full cutoff, on the fine mesh with a search for lower electronic states, and on the coarse mesh, in our DFT code, 7 runs (127 to 128 atoms): 384 to 1,282 s each on 32 vCPUs (AMD EPYC, Intel Xeon).", "single points in HSE06, in our DFT code (127 atoms): 116 s on one H200.", "a search for single sites' forms with the learned potential PET-OMat-S 1.0, which only proposes structures, 2 runs (127 to 128 atoms): 70 to 412 s each on 4 vCPUs (AMD EPYC).", "r²SCAN relaxations of one site, in our DFT code, 2 runs (127 to 128 atoms): 73 to 113 s each on 8 vCPUs (AMD EPYC)."]}